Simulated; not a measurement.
{"material": "amorphous SiO₂/largely crystalline HfO₂ with an oxide layer of 50% Gd and 50% Ho", "family": "dipole layers between amorphous silica and largely crystalline hafnia", "design": {"dopant": "Ho", "codopant": "Gd", "share": 50}, "added_cations_1e14_per_cm2": {"Gd": 3.63, "Ho": 3.63}, "method": "Learned potentials made this structure. NEP89 quenched the two films, and PET-MAD relaxed them, and then, with every mass set to 25 u, melted the middle of the stack at 5000 K, held it at 3200 K for 4.5 ps, cooled it to 1400 K in 9 ps and then to 100 K, and relaxed it. r²SCAN in VASP at 420 eV (PAW, Γ point, dipole correction) then relaxed it for up to 12 steps, towards 0.12 eV/Å. Atoms tagged 0 stayed where the potentials put them, and those tagged 2 moved as one body. A threshold shift is the vacuum step of a blank, which is the same stack with a layer of HfO₂, less this stack's. The learned potential is poor for open 4f shells, so it melted Y in place of Gd, and only the DFT relaxation tells the two apart. There Gd is trivalent, with its 4f electrons held in the core, so their levels are left out of the gap. The learned potential is poor for open 4f shells, so it melted Y in place of Ho, and only the DFT relaxation tells the two apart. There Ho is trivalent, with its 4f electrons held in the core, so their levels are left out of the gap. Our DFT code has no PAW file of Eu, Gd or Yb with 4f in the core, so VASP calculated these cells. The undoped ones are our DFT code's.", "check_against_measurements": "This method missed its check: for six elements, differences between mean shifts were 0.32 V off, where 0.25 was allowed and predicting no change gives 0.44. That supports a large change's direction, and not its size. The other quantities are unchecked. Measured with Gd alone, in other stacks: about −0.35 V from a cap of unknown dose, though +0.11 V without the gate's silicon overlayer (Caraveo-Frescas et al., Applied Physics Letters, 2012). No measured shift was compared for Ho.", "limits": "There is no silicon channel, gate metal or fixed charge, and the layer was put at the interface by hand. The potentials have no explicit long-range electrostatics. PET-MAD's energies favour large dipoles more than r²SCAN's do, so it probably exaggerates differences between layers. The slab's free faces can set its gap. The melt's height is fixed by an assumed volume for each oxide, which the added thickness mostly repeats.", "note": "This is one small glass. Its step scatters from glass to glass by 0.6 to 1.2 V, depending on the layer, so only the mean of many is a prediction. A state's shares are of its weight inside VASP's PAW spheres, and another division would give other shares.", "caution": "Some of these results are doubtful; see the notes after them.", "zero_of_the_shifts": "The blank only adds HfO₂ to HfO₂, which should shift nothing, yet its vacuum step lies 0.26 ± 0.05 V from that of the stack with no layer, for an unknown cause. So the zero of these shifts is unsure by about that much, and those from the blank were mostly more negative than the measured ones.", "threshold_shift_of_all_cells_V": {"mean": -0.358, "standard_error": 0.07, "cells": 127, "mean_from_the_stack_with_no_layer": -0.099}, "r2SCAN": {"vacuum_step_hafnia_less_silica_eV": -2.356, "slab_gap_eV": 3.596, "highest_filled_state_shares": {"O": 0.9, "Si": 0.01, "Hf": 0.08, "Ho": 0.01, "Gd": 0.0}, "lowest_empty_state_shares": {"O": 0.17, "Si": 0.0, "Hf": 0.75, "Ho": 0.06, "Gd": 0.02}, "threshold_shift_V": 0.579, "largest_force_left_eV_per_angstrom": 0.111, "dopants": {"Gd": {"effective_coordination_number": 5.43, "oxygen_bond_angstrom": 2.303, "share_of_its_oxygens_on_Si": 0.64, "share_of_its_oxygens_on_Hf": 0.64}, "Ho": {"effective_coordination_number": 5.56, "oxygen_bond_angstrom": 2.275, "share_of_its_oxygens_on_Si": 0.5, "share_of_its_oxygens_on_Hf": 0.68}}, "Si_O_Si_bridges": 36, "oxygens_on_one_Si": 25, "O_O_bonds": 0}, "structure_from_the_learned_potentials": {"cell_angstrom": [10.5, 10.5, 30.0], "elements": "O O Si O Si Si Si O O O O Si O O O O O O O Si O Si O Si O Si Si O O Si O Si O O O O O Si O O Si O Si Si O O Si O O O O Si Si O O O Si O Si O O O O O O O O Si O Si Si O O O O O Hf O O Hf Hf Hf O O Hf O O O O O Hf O O Hf Hf Hf Hf O O O O O Hf O Hf O O O Hf O O O O O O O Hf Hf Hf Hf Hf O Hf Hf O O O O O O Hf O O Hf O O O Hf O O Hf O O O O Ho Ho O Gd Gd O Gd O O O O Ho Ho O O Gd O O O", "tags": "10101110010010010110101010010010010000111011101000000100111001110110001011212111111121122221121212111121122121122222111111212111111121111221111111111111111111111111", "positions_angstrom": [[3.722, 1.182, 10.122], [4.858, 1.587, 7.833], [4.734, 6.59, 9.744], [4.294, 5.002, 6.911], [2.723, 9.534, 14.046], [5.722, 2.116, 16.11], [5.203, 5.101, 16.051], [9.667, 4.363, 6.315], [8.791, 8.791, 8.459], [2.61, 3.254, 14.947], [9.619, 6.216, 7.979], [8.195, 3.984, 6.936], [3.788, 5.358, 10.242], [8.882, 0.385, 5.364], [7.023, 5.058, 6.58], [8.959, 1.494, 12.149], [2.601, 3.229, 6.099], [8.351, 10.201, 14.326], [0.721, 2.432, 13.148], [2.325, 1.642, 6.2], [1.324, 6.85, 15.174], [7.65, 1.052, 6.21], [7.402, 9.568, 17.357], [9.894, 7.629, 8.715], [6.126, 0.942, 12.729], [5.708, 5.776, 7.168], [1.197, 8.036, 6.439], [0.324, 7.384, 12.793], [0.794, 8.129, 8.037], [0.125, 5.529, 6.885], [7.132, 10.149, 10.723], [8.999, 10.402, 8.464], [2.305, 1.253, 7.803], [6.235, 5.653, 12.781], [0.942, 1.291, 5.458], [7.701, 0.554, 7.762], [5.988, 5.991, 8.755], [3.509, 1.893, 8.71], [8.277, 7.186, 12.204], [9.511, 9.536, 11.92], [7.828, 5.741, 12.805], [0.524, 9.231, 5.587], [8.518, 0.214, 11.207], [6.489, 9.396, 18.68], [1.074, 4.537, 10.57], [8.339, 3.732, 8.533], [2.544, 4.856, 11.179], [3.242, 3.494, 8.72], [4.696, 9.592, 7.276], [5.389, 7.23, 6.506], [7.774, 2.646, 6.157], [4.857, 0.524, 6.575], [4.173, 8.086, 7.184], [2.943, 3.602, 12.184], [3.883, 7.493, 8.677], [3.593, 0.827, 5.591], [1.995, 3.434, 13.494], [3.466, 1.43, 19.745], [1.588, 6.653, 13.504], [1.544, 5.079, 7.545], [6.196, 0.616, 5.676], [2.723, 9.498, 15.721], [8.656, 4.52, 12.049], [10.05, 7.452, 10.303], [0.556, 6.672, 5.818], [9.343, 0.674, 9.849], [1.097, 4.914, 13.645], [10.387, 0.167, 5.944], [2.803, 8.039, 6.323], [2.924, 4.26, 7.314], [9.666, 7.886, 11.814], [10.269, 0.291, 7.554], [4.987, 2.751, 21.331], [6.791, 7.833, 19.138], [6.022, 4.453, 22.812], [9.917, 2.962, 19.663], [1.748, 6.199, 23.789], [6.168, 4.77, 19.282], [5.78, 8.449, 13.837], [3.987, 4.52, 21.982], [1.345, 8.32, 16.673], [10.104, 0.597, 13.633], [4.225, 4.76, 17.36], [8.388, 8.174, 21.795], [9.433, 0.95, 23.567], [1.88, 9.514, 18.29], [8.426, 0.95, 21.836], [6.021, 0.952, 22.819], [8.219, 2.7, 23.914], [3.077, 7.951, 23.75], [6.91, 6.205, 22.194], [7.177, 10.206, 19.965], [4.935, 9.48, 18.295], [1.748, 9.696, 23.793], [4.002, 7.954, 21.881], [6.911, 2.701, 22.194], [9.065, 1.01, 19.879], [8.217, 6.195, 23.909], [7.174, 2.516, 20.087], [8.534, 4.184, 17.735], [3.264, 7.743, 20.019], [0.397, 7.658, 20.442], [9.434, 4.451, 23.554], [2.82, 7.946, 13.603], [6.063, 10.434, 14.274], [3.073, 0.948, 23.74], [10.496, 2.692, 22.851], [9.861, 1.75, 15.352], [6.911, 9.702, 22.197], [8.404, 4.165, 21.825], [2.552, 6.099, 21.932], [8.216, 9.696, 23.92], [10.495, 6.198, 22.853], [10.495, 9.696, 22.862], [6.02, 7.952, 22.821], [0.708, 4.446, 24.627], [5.012, 3.197, 19.269], [4.002, 0.947, 21.883], [8.712, 0.104, 16.311], [8.181, 4.24, 19.68], [1.703, 2.587, 19.745], [1.547, 1.885, 17.847], [9.433, 7.951, 23.563], [8.937, 7.799, 19.68], [3.075, 4.452, 23.739], [5.824, 3.652, 15.599], [9.741, 9.659, 19.479], [2.48, 9.734, 21.85], [10.394, 4.418, 16.022], [4.286, 5.82, 14.911], [4.779, 6.968, 13.1], [4.943, 9.71, 21.408], [0.707, 0.951, 24.636], [10.267, 2.966, 17.419], [5.288, 2.044, 17.69], [2.332, 6.794, 17.669], [2.497, 2.735, 21.892], [1.747, 2.698, 23.787], [0.706, 7.945, 24.634], [5.051, 6.227, 21.238], [1.243, 9.47, 20.14], [3.354, 4.278, 19.943], [1.148, 4.284, 18.466], [9.017, 1.374, 17.879], [1.275, 10.103, 13.637], [4.928, 6.674, 18.696], [9.65, 3.753, 14.075], [7.08, 1.374, 15.689], [3.448, 0.428, 17.48], [8.54, 5.972, 16.514], [5.0, 7.548, 11.054], [2.14, 4.999, 16.254], [6.305, 6.124, 16.686], [9.692, 7.014, 18.029], [10.204, 9.298, 16.237], [8.387, 5.576, 14.347], [1.716, 6.124, 19.651], [5.004, 10.38, 11.238], [2.66, 6.132, 12.276], [8.118, 6.094, 20.465], [9.596, 3.593, 10.294], [3.95, 10.219, 13.287], [4.672, 1.003, 15.535], [0.668, 0.93, 20.434]]}, "structure_after_r2SCAN": {"cell_angstrom": [10.5, 10.5, 30.0], "elements": "O O Si O Si Si Si O O O O Si O O O O O O O Si O Si O Si O Si Si O O Si O Si O O O O O Si O O Si O Si Si O O Si O O O O Si Si O O O Si O Si O O O O O O O O Si O Si Si O O O O O Hf O O Hf Hf Hf O O Hf O O O O O Hf O O Hf Hf Hf Hf O O O O O Hf O Hf O O O Hf O O O O O O O Hf Hf Hf Hf Hf O Hf Hf O O O O O O Hf O O Hf O O O Hf O O Hf O O O O Ho Ho O Gd Gd O Gd O O O O Ho Ho O O Gd O O O", "tags": "10101110010010010110101010010010010000111011101000000100111001110110001011212111111121122221121212111121122121122222111111212111111121111221111111111111111111111111", "positions_angstrom": [[3.687, 1.158, 10.111], [4.858, 1.587, 7.833], [4.706, 6.568, 9.737], [4.294, 5.002, 6.911], [2.481, 9.464, 13.909], [5.377, 2.048, 15.937], [4.89, 5.013, 15.914], [9.667, 4.363, 6.315], [8.791, 8.791, 8.459], [2.361, 3.122, 14.885], [9.619, 6.216, 7.979], [8.195, 3.984, 6.936], [3.751, 5.348, 10.257], [8.882, 0.385, 5.364], [7.023, 5.058, 6.58], [8.746, 1.433, 12.144], [2.601, 3.229, 6.099], [8.063, 10.147, 14.23], [0.507, 2.404, 13.023], [2.325, 1.642, 6.2], [1.028, 6.845, 15.08], [7.65, 1.052, 6.21], [7.153, 9.464, 17.222], [9.894, 7.629, 8.715], [5.943, 0.769, 12.606], [5.708, 5.776, 7.168], [1.197, 8.036, 6.439], [0.051, 7.308, 12.788], [0.794, 8.129, 8.037], [0.125, 5.529, 6.885], [6.995, 10.152, 10.549], [8.999, 10.402, 8.464], [2.305, 1.253, 7.803], [6.003, 5.587, 12.627], [0.942, 1.291, 5.458], [7.701, 0.554, 7.762], [5.988, 5.991, 8.755], [3.509, 1.893, 8.71], [8.057, 7.114, 11.985], [9.276, 9.474, 11.887], [7.601, 5.678, 12.607], [0.524, 9.231, 5.587], [8.346, 0.18, 11.152], [6.108, 9.382, 18.47], [1.0, 4.45, 10.464], [8.339, 3.732, 8.533], [2.442, 4.809, 11.1], [3.242, 3.494, 8.72], [4.696, 9.592, 7.276], [5.389, 7.23, 6.506], [7.774, 2.646, 6.157], [4.857, 0.524, 6.575], [4.173, 8.086, 7.184], [2.812, 3.571, 12.147], [3.883, 7.493, 8.677], [3.593, 0.827, 5.591], [1.811, 3.351, 13.406], [3.023, 1.484, 19.521], [1.371, 6.604, 13.413], [1.544, 5.079, 7.545], [6.196, 0.616, 5.676], [2.389, 9.427, 15.582], [8.469, 4.454, 11.91], [10.05, 7.459, 10.294], [0.556, 6.672, 5.818], [9.293, 0.674, 9.869], [0.949, 4.858, 13.621], [10.387, 0.167, 5.944], [2.803, 8.039, 6.323], [2.924, 4.26, 7.314], [9.474, 7.836, 11.743], [10.269, 0.291, 7.554], [4.557, 2.78, 21.08], [6.368, 7.832, 18.995], [5.583, 4.474, 22.554], [9.483, 3.014, 19.475], [1.308, 6.221, 23.53], [5.743, 4.778, 19.188], [5.575, 8.294, 13.879], [3.566, 4.542, 21.744], [0.974, 8.284, 16.548], [9.869, 0.517, 13.602], [3.923, 4.637, 17.239], [7.95, 8.191, 21.544], [8.993, 0.972, 23.308], [1.45, 9.512, 18.146], [7.972, 0.96, 21.613], [5.581, 0.974, 22.561], [7.779, 2.722, 23.655], [2.638, 7.972, 23.492], [6.471, 6.226, 21.935], [6.718, 10.25, 19.748], [4.58, 9.471, 17.995], [1.308, 9.718, 23.534], [3.586, 7.979, 21.653], [6.472, 2.723, 21.936], [8.608, 1.082, 19.677], [7.777, 6.216, 23.651], [6.812, 2.512, 19.874], [8.143, 4.262, 17.536], [2.939, 7.724, 19.797], [-0.007, 7.699, 20.225], [8.995, 4.472, 23.295], [2.587, 7.868, 13.518], [5.775, 10.316, 14.168], [2.634, 0.97, 23.481], [10.056, 2.714, 22.592], [9.525, 1.774, 15.223], [6.471, 9.724, 21.939], [7.931, 4.221, 21.597], [2.117, 6.124, 21.697], [7.777, 9.718, 23.661], [10.056, 6.22, 22.595], [10.055, 9.718, 22.604], [5.581, 7.974, 22.562], [0.268, 4.467, 24.368], [4.531, 3.261, 18.997], [3.575, 0.981, 21.63], [8.393, 0.096, 16.176], [7.751, 4.265, 19.46], [1.249, 2.65, 19.55], [1.095, 1.943, 17.67], [8.993, 7.972, 23.304], [8.586, 7.816, 19.439], [2.636, 4.474, 23.48], [5.535, 3.586, 15.438], [9.271, 9.711, 19.341], [2.039, 9.754, 21.607], [10.029, 4.431, 15.852], [3.965, 5.715, 14.777], [4.561, 6.901, 13.027], [4.499, 9.741, 21.18], [0.268, 0.972, 24.377], [9.837, 3.008, 17.236], [4.912, 2.024, 17.51], [2.097, 6.783, 17.515], [2.064, 2.756, 21.657], [1.307, 2.719, 23.528], [0.267, 7.966, 24.376], [4.616, 6.242, 21.046], [0.751, 9.556, 19.956], [2.905, 4.324, 19.735], [0.71, 4.342, 18.306], [8.595, 1.421, 17.699], [1.088, 10.106, 13.43], [4.515, 6.713, 18.49], [9.433, 3.715, 13.899], [6.733, 1.264, 15.588], [3.029, 0.448, 17.263], [8.213, 6.046, 16.272], [4.893, 7.567, 11.043], [1.795, 4.947, 16.105], [5.953, 6.071, 16.544], [9.467, 7.194, 17.743], [10.003, 9.456, 15.927], [8.153, 5.538, 14.149], [1.354, 6.18, 19.456], [4.879, 10.23, 11.094], [2.433, 6.097, 12.172], [7.787, 6.121, 20.198], [9.544, 3.394, 10.265], [3.776, 10.058, 13.171], [4.338, 0.951, 15.334], [0.208, 1.0, 20.229]]}, "notes_on_the_results": {"known_limit": "Where our DFT code holds a lanthanide's 4f shell in the core, it uses pslibrary's PAW files with an added f projector. That projector was set by agreement with VASP, so a repeat in VASP isn't wholly independent. "}, "run_times": ["melt and quench of 2 cells with the learned potential PET-MAD, 64 runs (164 atoms): 2,110 to 5,670 s each on 4 vCPUs (AMD EPYC, Intel Xeon).", "r²SCAN relaxation in VASP, 128 runs (164 atoms): 1,532 to 10,243 s each on 16 vCPUs (AMD EPYC, Intel Xeon).", "HSE06 single point in VASP, 4 runs (164 atoms): 1,679 to 2,540 s each on 16 vCPUs (AMD EPYC, Intel Xeon)."]}